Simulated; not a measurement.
{"formula": "C8H8ClNO6", "space_group": "P-1", "property": "effective masses", "method": {"name": "r²SCAN+rVV10 without spin–orbit coupling or phonons, as the bare bands' conductivity masses, averaged over each edge's carriers at 300 K", "program": "The DFT code and BoltzTraP2 26.3.1"}, "notes": ["A carrier's mass is the harmonic mean over directions.", "The distance to the next band is the least at one k-point, among the states within 0.1 eV of the edge.", "Values are capped at 50 mₑ. A heavier mass is only rough, and the interpolation's noise can make it far too light.", "Coordinates of k are in the reciprocal axes of the conventional cell.", "The remaining notes are on the crystal's structure and ground state.", "In a crystal of molecules, the gap in r²SCAN+rVV10 was typically 35 to 45% narrower than by G₀W₀ in our tests."], "values": {"electron_mass_mₑ": 3.3, "electron_masses_by_direction_mₑ": {"at 13° from the normal to the bc plane": 1.4, "at 9° from b": 5.1, "normal to the ab plane": "over 50"}, "electron_density_of_states_mass_mₑ": 4.2, "effective_density_of_conduction_states_at_300_K_per_cm3": 2.1e+20, "conduction_bottom_at": "zone-boundary point k = (0, 0.5, 0)", "distance_to_the_next_conduction_band_eV": 0.04, "hole_mass_mₑ": 5.9, "hole_masses_by_direction_mₑ": {"at 2° from a": 2.1, "at 5° from b": 39, "normal to the ab plane": "over 50"}, "hole_density_of_states_mass_mₑ": 6.8, "effective_density_of_valence_states_at_300_K_per_cm3": 4.5e+20, "valence_top_at": "zone-boundary point k = (0.5, 0, −0.5)", "distance_to_the_next_valence_band_eV": 0.09}, "structure": {"cell": {"a": 4.88, "b": 8.288, "c": 12.155, "alpha": 105.24, "beta": 97.79, "gamma": 96.7}, "sites": [["C", "2i", 0.0061, 0.0096, 0.3284], ["C", "2i", 0.1125, 0.6698, 0.9374], ["C", "2i", 0.1827, 0.0796, 0.7693], ["C", "2i", 0.2088, 0.7473, 0.6596], ["C", "2i", 0.3556, 0.746, 0.0303], ["C", "2i", 0.3845, 0.9099, 0.0893], ["C", "2i", 0.3955, 0.0013, 0.8131], ["C", "2i", 0.4029, 0.8313, 0.7569], ["H", "2i", 0.0449, 0.538, 0.1766], ["H", "2i", 0.1189, 0.2347, 0.456], ["H", "2i", 0.171, 0.9565, 0.3688], ["H", "2i", 0.1678, 0.2105, 0.8087], ["H", "2i", 0.2047, 0.6174, 0.6113], ["H", "2i", 0.2289, 0.9842, 0.0654], ["H", "2i", 0.437, 0.2339, 0.2116], ["H", "2i", 0.5023, 0.6638, 0.0482], ["O", "2i", 0.0791, 0.2572, 0.0877], ["O", "2i", 0.1246, 0.509, 0.8832], ["O", "2i", 0.2482, 0.356, 0.6196], ["O", "2i", 0.3075, 0.5032, 0.39], ["O", "2i", 0.3427, 0.6725, 0.2617], ["O", "2i", 0.4255, 0.8032, 0.4638], ["N", "2i", 0.0129, 0.8284, 0.62], ["Cl", "2i", 0.4546, 0.6544, 0.3745]], "relaxed_in": "r²SCAN+rVV10", "starting_structure": "a measured one from the Crystallography Open Database"}, "ground_state": {"method": "r²SCAN+rVV10", "program": "dft", "energy_above_hull_meV_per_atom": 529, "magnetic_order": "none"}, "notes_on_the_results": {"notes": ["Electrons, whose edge lies at the zone-boundary point k = (0, 0.5, 0): 1.43 mₑ at 13° from the normal to the bc plane, 5.06 at 9° from b and 260 normal to the ab plane, with a harmonic mean of 3.33. Their density-of-states mass, with all bands and valleys, is 4.18 mₑ. At the edge's own wavevector, the next band lies 0.17 eV higher. Among the states within 0.1 eV of the edge, that vertical distance falls to about 0.04 eV.", "Holes, whose edge lies at the zone-boundary point k = (0.5, 0, −0.5): 2.08 mₑ at 2° from a, 38.8 at 5° from b and 630 normal to the ab plane, with a harmonic mean of 5.89. Their density-of-states mass, with all bands and valleys, is 6.81 mₑ. At the edge's own wavevector, the next band lies 0.14 eV lower. Among the states within 0.1 eV of the edge, that vertical distance falls to about 0.09 eV.", "The remaining notes are on the crystal's structure and ground state.", "Its volume ends 7% smaller than in the measured structure from which it began. The calculation leaves out thermal and zero-point expansion."], "on_the_method": {"known_error": "We have no test on crystals of molecules or on bands as narrow as its electrons' and holes', whose masses depend strongly on the functional, and whose real carriers often hop as small polarons."}}, "run_times": {"this_property": ["r²SCAN+rVV10 single point with band energies, 4 runs (48 atoms, 30 k-points): from 17 s (bands at 68 k-points) to 37 s (bands at 320 k-points) on 16 vCPUs, summing to 1.9 min.", "BoltzTraP2, band interpolation and Boltzmann transport (48 atoms, 9 bands, 315 irreducible k-points): 3 s on 4 vCPUs (AMD EPYC).", "Together these used 30 vCPU-minutes."]}}